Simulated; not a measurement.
{"material": "amorphous SiO₂/largely crystalline HfO₂ with an oxide layer of 50% Nd and 50% P", "family": "dipole layers between amorphous silica and largely crystalline hafnia", "design": {"dopant": "Nd", "codopant": "P", "share": 50}, "added_cations_1e14_per_cm2": {"Nd": 3.63, "P": 3.63}, "method": "Learned potentials made this structure. NEP89 quenched the two films, and PET-MAD relaxed them, and then, with every mass set to 25 u, melted the middle of the stack at 5000 K, held it at 3200 K for 4.5 ps, cooled it to 1400 K in 9 ps and then to 100 K, and relaxed it. r²SCAN in our DFT code at 500 eV (PAW, Γ point, dipole correction) then relaxed it for up to 12 steps, towards 0.12 eV/Å. Atoms tagged 0 stayed where the potentials put them, and those tagged 2 moved as one body. The undoped stacks' and crystalline oxides' values were calculated beforehand in our DFT code, with the same PAW files. A threshold shift is the vacuum step of a blank, which is the same stack with a layer of HfO₂, less this stack's. The learned potential is poor for open 4f shells, so it melted La in place of Nd, and only the DFT relaxation tells the two apart. There Nd is trivalent, with its 4f electrons held in the core, so their levels are left out of the gap. In trials with P alone, no chain of bonds joined the silica to the hafnia in 3 of 16 cells. The shift of such a cell is that of two separate faces with the oxide between them, and not of a bonded gate stack.", "check_against_measurements": "This method missed its check: for six elements, differences between mean shifts were 0.32 V off, where 0.25 was allowed and predicting no change gives 0.44. That supports a large change's direction, and not its size. The other quantities are unchecked. No measured shift was compared for Nd. No measured shift was compared for P.", "limits": "There is no silicon channel, gate metal or fixed charge, and the layer was put at the interface by hand. The potentials have no explicit long-range electrostatics. PET-MAD's energies favour large dipoles more than r²SCAN's do, so it probably exaggerates differences between layers. The slab's free faces can set its gap. The melt's height is fixed by an assumed volume for each oxide, which the added thickness mostly repeats.", "note": "This is one small glass. Its step scatters from glass to glass by 0.6 to 1.2 V, depending on the layer, so only the mean of many is a prediction. A state's shares are as our DFT code divides it among the atoms, and another division would give other shares.", "caution": "Some of these results are doubtful; see the notes after them.", "zero_of_the_shifts": "The blank only adds HfO₂ to HfO₂, which should shift nothing, yet its vacuum step lies 0.26 ± 0.05 V from that of the stack with no layer, for an unknown cause. So the zero of these shifts is unsure by about that much, and those from the blank were mostly more negative than the measured ones.", "threshold_shift_of_all_cells_V": {"mean": -0.519, "standard_error": 0.081, "cells": 128, "mean_from_the_stack_with_no_layer": -0.254}, "r2SCAN": {"vacuum_step_hafnia_less_silica_eV": -1.315, "slab_gap_eV": 4.271, "highest_filled_state_shares": {"O": 0.95, "Si": 0.02, "Hf": 0.0, "P": 0.0, "Nd": 0.03}, "lowest_empty_state_shares": {"O": 0.4, "Si": 0.0, "Hf": 0.6, "P": 0.0, "Nd": 0.0}, "threshold_shift_V": -0.51, "largest_force_left_eV_per_angstrom": 0.117, "dopants": {"Nd": {"effective_coordination_number": 5.18, "oxygen_bond_angstrom": 2.349, "share_of_its_oxygens_on_Si": 0.35, "share_of_its_oxygens_on_Hf": 0.4}, "P": {"effective_coordination_number": 3.92, "oxygen_bond_angstrom": 1.537, "share_of_its_oxygens_on_Si": 0.19, "share_of_its_oxygens_on_Hf": 0.5}}, "Si_O_Si_bridges": 44, "oxygens_on_one_Si": 8, "O_O_bonds": 0}, "structure_from_the_learned_potentials": {"cell_angstrom": [10.5, 10.5, 30.0], "elements": "O Si O O O O O O Si Si O O O Si O O O Si O O Si O O O Si Si O Si Si Si Si O O O O O O Si Si O Si O Si O O O O O Si Si O O O Si O O O Si O O Si O Si O O Si Si O O O O O Hf O O O Hf O O O O O O O O O Hf O Hf O O O O O O O Hf O O O O O Hf O Hf O O O Hf O Hf Hf Hf O O O Hf O Hf Hf O O O Hf Hf O Hf O Hf O O Hf O O O Hf O Hf Hf Hf O Hf O O O O P O O O Nd O P O O O P O P O Nd Nd O O Nd O O O", "tags": "110000110001111101010001101100011000100010010101110001001001010101101000212111222211222212122122111221111212222212121111211221222122111112122111111111111111111111111111", "positions_angstrom": [[8.315, 0.736, 13.079], [0.77, 1.21, 9.363], [7.84, 9.416, 5.712], [8.157, 5.403, 7.501], [1.144, 0.239, 5.958], [3.814, 4.537, 5.699], [7.379, 8.98, 10.058], [6.588, 0.924, 9.832], [5.002, 1.686, 6.234], [2.759, 5.348, 6.662], [5.724, 2.92, 5.488], [5.938, 9.755, 12.767], [4.89, 9.448, 10.372], [2.426, 7.311, 12.734], [7.095, 4.366, 11.514], [2.081, 5.849, 12.17], [7.448, 3.324, 9.009], [8.502, 5.228, 11.276], [1.737, 1.59, 8.08], [4.017, 7.849, 12.437], [8.158, 5.497, 5.873], [0.932, 2.723, 5.76], [3.029, 6.828, 6.08], [9.279, 4.909, 9.896], [8.461, 8.243, 10.953], [9.995, 9.21, 8.764], [9.861, 8.475, 10.202], [9.96, 0.855, 13.545], [6.322, 9.556, 6.278], [4.019, 7.942, 6.696], [8.679, 4.283, 8.551], [5.274, 5.69, 10.068], [9.379, 4.742, 12.499], [1.177, 5.092, 6.56], [6.14, 9.698, 7.896], [0.122, 8.522, 5.715], [10.115, 2.427, 13.691], [4.744, 5.787, 8.558], [5.435, 4.437, 5.942], [9.903, 0.354, 8.813], [5.522, 4.418, 11.032], [5.652, 0.36, 5.617], [0.051, 3.935, 6.338], [1.568, 8.437, 11.882], [9.838, 3.474, 7.733], [5.176, 3.092, 10.18], [8.956, 8.503, 7.751], [1.598, 0.09, 10.248], [1.769, 10.024, 11.74], [6.175, 2.318, 9.136], [4.578, 7.365, 8.132], [5.369, 8.294, 5.864], [9.338, 4.465, 5.384], [7.473, 9.804, 13.232], [8.583, 6.984, 5.473], [2.973, 9.179, 6.605], [3.3, 10.35, 12.255], [1.333, 9.26, 6.562], [5.412, 1.902, 7.779], [0.511, 2.464, 10.318], [9.041, 8.372, 6.13], [8.469, 8.816, 12.454], [1.845, 1.586, 6.461], [8.005, 6.728, 11.152], [5.596, 4.886, 7.505], [4.537, 9.32, 11.972], [6.19, 9.882, 9.498], [3.397, 1.702, 6.051], [8.174, 4.725, 15.25], [3.217, 5.222, 8.244], [0.969, 8.95, 8.119], [6.674, 5.241, 5.244], [6.607, 7.784, 24.33], [1.761, 7.793, 18.724], [0.063, 6.046, 24.703], [9.774, 4.255, 19.25], [8.203, 5.988, 19.549], [9.203, 2.334, 21.097], [2.505, 9.542, 24.75], [5.31, 9.533, 24.7], [2.823, 4.286, 22.926], [0.104, 4.298, 22.74], [9.618, 7.526, 19.104], [7.012, 7.57, 19.069], [2.506, 6.036, 24.744], [8.079, 0.788, 22.939], [6.605, 0.785, 24.326], [7.751, 9.538, 24.756], [0.609, 4.471, 20.735], [0.11, 0.789, 22.743], [4.142, 9.526, 21.03], [0.055, 2.549, 24.694], [2.829, 0.787, 22.935], [2.977, 6.018, 17.057], [5.36, 7.779, 22.741], [8.082, 7.792, 22.945], [5.694, 7.747, 20.628], [5.574, 2.524, 13.523], [6.73, 6.022, 21.001], [5.353, 4.284, 22.734], [2.499, 2.541, 24.745], [8.193, 0.237, 16.824], [0.379, 0.985, 20.669], [1.499, 9.762, 20.364], [8.414, 2.57, 19.258], [0.112, 7.803, 22.75], [4.181, 5.992, 20.997], [8.076, 4.293, 22.933], [3.944, 6.036, 23.217], [7.746, 2.538, 24.745], [9.194, 6.042, 23.229], [1.356, 4.29, 24.323], [5.487, 0.674, 20.651], [5.359, 0.78, 22.738], [4.689, 2.548, 21.053], [5.308, 6.029, 24.695], [3.013, 6.093, 19.178], [10.11, 1.463, 18.806], [0.352, 7.893, 20.566], [3.658, 4.166, 16.738], [5.304, 2.537, 24.692], [1.39, 2.619, 20.931], [7.137, 4.062, 19.566], [1.361, 7.792, 24.333], [1.356, 0.79, 24.328], [4.442, 4.579, 18.722], [3.945, 9.537, 23.222], [7.751, 6.035, 24.754], [9.189, 2.542, 23.22], [1.902, 3.499, 16.285], [0.061, 9.55, 24.714], [3.94, 2.538, 23.215], [4.196, 0.644, 19.014], [6.992, 1.212, 19.419], [9.569, 9.584, 21.018], [0.648, 3.238, 17.768], [6.667, 9.512, 20.756], [6.601, 4.286, 24.322], [3.071, 9.294, 19.215], [9.198, 9.542, 23.234], [2.83, 7.789, 22.938], [5.42, 4.378, 20.553], [1.748, 4.451, 18.907], [9.552, 6.042, 21.149], [4.463, 4.293, 14.89], [4.322, 7.755, 19.093], [8.837, 4.709, 16.612], [8.963, 3.201, 17.114], [0.619, 0.248, 12.647], [7.641, 9.416, 14.81], [7.867, 3.213, 13.651], [10.33, 5.135, 16.599], [8.804, 9.813, 15.816], [4.183, 2.055, 16.91], [9.928, 0.025, 14.963], [1.615, 6.226, 20.763], [3.354, 1.115, 17.754], [2.961, 10.194, 17.269], [4.391, 3.478, 13.565], [3.026, 2.918, 13.298], [1.131, 3.797, 12.093], [8.232, 9.484, 18.95], [2.028, 7.432, 14.312], [4.674, 4.555, 12.401], [1.122, 7.251, 16.301], [2.086, 1.768, 18.293], [9.45, 8.597, 16.428], [8.006, 5.568, 17.531]]}, "structure_after_r2SCAN": {"cell_angstrom": [10.5, 10.5, 30.0], "elements": "O Si O O O O O O Si Si O O O Si O O O Si O O Si O O O Si Si O Si Si Si Si O O O O O O Si Si O Si O Si O O O O O Si Si O O O Si O O O Si O O Si O Si O O Si Si O O O O O Hf O O O Hf O O O O O O O O O Hf O Hf O O O O O O O Hf O O O O O Hf O Hf O O O Hf O Hf Hf Hf O O O Hf O Hf Hf O O O Hf Hf O Hf O Hf O O Hf O O O Hf O Hf Hf Hf O Hf O O O O P O O O Nd O P O O O P O P O Nd Nd O O Nd O O O", "tags": "110000110001111101010001101100011000100010010101110001001001010101101000212111222211222212122122111221111212222212121111211221222122111112122111111111111111111111111111", "positions_angstrom": [[8.285, 0.852, 13.116], [0.771, 1.218, 9.377], [7.84, 9.416, 5.712], [8.157, 5.403, 7.501], [1.144, 0.239, 5.958], [3.814, 4.537, 5.699], [7.323, 8.892, 10.043], [6.621, 0.903, 9.819], [5.002, 1.686, 6.234], [2.759, 5.348, 6.662], [5.724, 2.92, 5.488], [5.899, 9.831, 12.763], [4.862, 9.486, 10.37], [2.421, 7.298, 12.724], [7.158, 4.387, 11.52], [2.097, 5.827, 12.165], [7.448, 3.324, 9.009], [8.566, 5.255, 11.281], [1.737, 1.59, 8.08], [4.004, 7.869, 12.425], [8.158, 5.497, 5.873], [0.932, 2.723, 5.76], [3.029, 6.828, 6.08], [9.268, 4.973, 9.863], [8.454, 8.28, 10.975], [9.995, 9.21, 8.764], [9.844, 8.5, 10.207], [9.951, 0.888, 13.552], [6.322, 9.556, 6.278], [4.019, 7.942, 6.696], [8.679, 4.283, 8.551], [5.324, 5.685, 10.047], [9.471, 4.714, 12.459], [1.177, 5.092, 6.56], [6.14, 9.698, 7.896], [0.122, 8.522, 5.715], [10.17, 2.455, 13.698], [4.744, 5.787, 8.558], [5.435, 4.437, 5.942], [9.903, 0.354, 8.813], [5.58, 4.433, 11.036], [5.652, 0.36, 5.617], [0.051, 3.935, 6.338], [1.549, 8.423, 11.874], [9.838, 3.474, 7.733], [5.223, 3.082, 10.218], [8.956, 8.503, 7.751], [1.578, 0.074, 10.243], [1.736, 10.011, 11.739], [6.186, 2.302, 9.141], [4.578, 7.365, 8.132], [5.369, 8.294, 5.864], [9.338, 4.465, 5.384], [7.431, 9.912, 13.23], [8.583, 6.984, 5.473], [2.973, 9.179, 6.605], [3.257, 10.364, 12.258], [1.333, 9.26, 6.562], [5.412, 1.902, 7.779], [0.538, 2.471, 10.343], [9.041, 8.372, 6.13], [8.449, 8.975, 12.421], [1.845, 1.586, 6.461], [8.089, 6.763, 11.303], [5.596, 4.886, 7.505], [4.504, 9.348, 11.972], [6.18, 9.864, 9.5], [3.397, 1.702, 6.051], [8.136, 4.812, 15.201], [3.217, 5.222, 8.244], [0.969, 8.95, 8.119], [6.674, 5.241, 5.244], [6.57, 7.996, 24.321], [1.7, 7.982, 18.68], [0.027, 6.258, 24.694], [9.713, 4.462, 19.227], [8.142, 6.204, 19.512], [9.173, 2.56, 21.094], [2.469, 9.754, 24.741], [5.274, 9.745, 24.69], [2.787, 4.498, 22.917], [0.068, 4.509, 22.731], [9.547, 7.769, 19.092], [6.944, 7.788, 19.064], [2.469, 6.248, 24.735], [8.043, 0.999, 22.93], [6.569, 0.997, 24.317], [7.715, 9.75, 24.747], [0.541, 4.686, 20.718], [0.074, 1.001, 22.734], [4.069, 9.743, 21.001], [0.019, 2.761, 24.685], [2.793, 0.999, 22.926], [2.973, 6.193, 17.061], [5.324, 7.991, 22.732], [8.046, 8.004, 22.936], [5.624, 7.944, 20.613], [5.678, 2.693, 13.601], [6.682, 6.229, 20.98], [5.316, 4.495, 22.725], [2.463, 2.753, 24.736], [8.31, 0.026, 16.914], [0.349, 1.204, 20.66], [1.441, 9.963, 20.329], [8.363, 2.771, 19.258], [0.076, 8.015, 22.741], [4.134, 6.195, 20.987], [8.04, 4.505, 22.924], [3.907, 6.248, 23.208], [7.71, 2.75, 24.736], [9.158, 6.254, 23.22], [1.319, 4.502, 24.314], [5.418, 0.88, 20.644], [5.322, 0.992, 22.73], [4.644, 2.75, 21.054], [5.272, 6.241, 24.686], [2.966, 6.291, 19.164], [10.058, 1.658, 18.812], [0.307, 8.104, 20.535], [3.637, 4.35, 16.73], [5.268, 2.749, 24.683], [1.355, 2.839, 20.896], [7.087, 4.261, 19.563], [1.325, 8.004, 24.324], [1.32, 1.002, 24.319], [4.388, 4.756, 18.73], [3.909, 9.749, 23.213], [7.715, 6.246, 24.745], [9.153, 2.754, 23.211], [1.874, 3.709, 16.286], [0.025, 9.762, 24.705], [3.904, 2.749, 23.206], [4.151, 0.857, 18.996], [6.966, 1.383, 19.44], [9.526, 9.799, 21.022], [0.602, 3.427, 17.758], [6.588, 9.709, 20.812], [6.565, 4.498, 24.313], [3.004, 9.496, 19.165], [9.162, 9.754, 23.225], [2.794, 8.001, 22.929], [5.373, 4.578, 20.542], [1.675, 4.665, 18.887], [9.494, 6.25, 21.123], [4.44, 4.447, 14.881], [4.254, 7.962, 19.078], [8.76, 4.846, 16.579], [8.874, 3.353, 17.117], [0.569, 0.239, 12.631], [7.602, 9.486, 14.796], [7.956, 3.294, 13.608], [10.259, 5.263, 16.563], [8.836, 9.717, 15.769], [4.162, 2.242, 16.881], [9.896, 0.08, 14.971], [1.562, 6.439, 20.746], [3.325, 1.319, 17.725], [2.935, 10.404, 17.234], [4.456, 3.598, 13.583], [3.115, 2.991, 13.274], [1.163, 3.766, 12.159], [8.148, 9.696, 19.109], [2.028, 7.441, 14.291], [4.742, 4.642, 12.395], [1.088, 7.265, 16.258], [2.056, 1.976, 18.261], [9.513, 8.424, 16.109], [7.95, 5.739, 17.483]]}, "notes_on_the_results": {"known_limit": "Where our DFT code holds a lanthanide's 4f shell in the core, it uses pslibrary's PAW files with an added f projector. That projector was set by agreement with VASP, so a repeat in VASP isn't wholly independent. "}, "run_times": ["melt and quench of 2 cells with the learned potential PET-MAD, 64 runs (168 atoms): 2,090 to 5,038 s each on 4 vCPUs (AMD EPYC, Intel Xeon).", "r²SCAN relaxation in our DFT code, 128 runs (168 atoms): 156 to 801 s each on 16 vCPUs (AMD EPYC, Intel Xeon).", "HSE06 single point in our DFT code, 4 runs (168 atoms): 459 to 855 s each on 16 vCPUs (AMD EPYC, Intel Xeon)."]}